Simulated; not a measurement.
{"formula": "Cu2Ga2Se3S", "space_group": "C2", "property": "phonon spectrum", "method": {"name": "harmonic phonons by finite displacements in r²SCAN", "program": "The DFT code for the forces and phonopy 4.13 for the dynamical matrices, with our own scripts for the force constants, their interpolation and the sums", "known_error": "In our tests of r²SCAN on insulators without moments, the highest optical frequency at Γ, without any longitudinal shift, was typically 1.3% from the measured one (91 crystals) and the entropy at 298 K 1.2% (62), with nine in ten within about 6 and 4%, but one soft polar mode was 30% too low. Those tests had phonopy's usual interpolation, and not this one, which hasn't been tested against measurement. It's least sure for the softest sound waves, which it can make too stiff or too soft, and so for the displacements, above all in layers, chains or molecules."}, "notes": ["The force constants are from frozen waves at 6 distinct wavevectors, on a superlattice that is at least 11 Å across.", "The LO–TO splitting is from Born charges and ε∞ found by perturbation theory with r²SCAN.", "The optical frequencies at Γ are without the shift of the longitudinal modes.", "The sums over the modes are given whether or not the crystal survives to each temperature, and leave out anharmonicity and thermal expansion.", "An instability between the calculated wavevectors could be missed, as could a weak one to a uniform strain.", "The Debye temperature is that of a Debye spectrum with the same mean frequency, and can lie far from the usual one, which rests on the sound waves.", "Wavevectors q are in the reciprocal axes of the conventional cell.", "The remaining notes are on the crystal's structure and ground state.", "r²SCAN puts Cu's and Ag's filled d levels too high, so such a compound's gap is typically 0.6 to 1.1 eV too narrow, and can close."], "values": {"has_imaginary_modes": false, "highest_frequency_cm-1": 349, "optical_frequencies_at_gamma_cm-1": [67, 72, 89, 94, 102, 104, 150, 157, 178, 183, 187, 188, 205, 214, 238, 243, 245, 246, 287, 320, 328], "highest_longitudinal_frequency_at_gamma_cm-1": 349, "frequencies_at_zone_boundary_cm-1": {"q = (1/2, 1/2, 1/2)": [56, 57, 61, 61, 65, 70, 92, 95, 140, 142, 154, 163, 182, 185, 189, 212, 220, 239, 246, 248, 251, 290, 322, 331], "q = (1, 0, 0)": [58, 64, 66, 70, 76, 80, 80, 84, 121, 128, 154, 164, 183, 186, 193, 207, 225, 240, 245, 255, 258, 287, 323, 338], "q = (1, 0, 1/2)": [58, 65, 70, 77, 80, 88, 99, 100, 127, 129, 154, 161, 180, 182, 193, 193, 220, 236, 241, 245, 264, 289, 323, 340], "q = (1/2, 1/2, 0)": [60, 62, 74, 75, 77, 88, 98, 101, 126, 130, 151, 159, 180, 188, 190, 205, 214, 237, 244, 252, 254, 290, 327, 333], "q = (0, 0, 1/2)": [60, 62, 70, 76, 84, 84, 101, 102, 123, 128, 151, 160, 180, 188, 192, 206, 208, 242, 243, 248, 257, 292, 323, 334]}, "dispersion_cm-1": {"(ζ, 0, 0)": {"ζ = 0": [0, 0, 0, 67, 72, 90, 94, 102, 104, 150, 157, 178, 185, 188, 191, 205, 215, 243, 245, 246, 253, 287, 320, 340], "ζ = 1/4*": [20, 21, 33, 67, 72, 88, 93, 99, 102, 150, 157, 175, 185, 187, 191, 205, 217, 242, 245, 248, 253, 287, 321, 339], "ζ = 1/2*": [39, 39, 63, 67, 72, 85, 89, 93, 96, 152, 157, 168, 184, 187, 192, 205, 221, 241, 245, 252, 254, 287, 322, 339], "ζ = 3/4*": [53, 55, 67, 68, 78, 83, 85, 86, 100, 146, 153, 164, 183, 186, 193, 206, 224, 241, 245, 254, 257, 287, 322, 338], "ζ = 1": [58, 64, 66, 70, 76, 80, 80, 84, 121, 128, 154, 164, 183, 186, 193, 207, 225, 240, 245, 255, 258, 287, 323, 338]}, "(0, ζ, 0)": {"ζ = 0": [0, 0, 0, 67, 72, 89, 94, 102, 104, 150, 157, 178, 183, 187, 190, 206, 214, 238, 244, 246, 259, 287, 328, 328], "ζ = 1/4*": [39, 41, 62, 69, 74, 86, 94, 101, 103, 148, 154, 172, 182, 188, 190, 208, 210, 237, 244, 248, 258, 288, 328, 329], "ζ = 1/2*": [61, 64, 66, 70, 88, 90, 96, 98, 118, 142, 146, 160, 180, 189, 189, 204, 214, 237, 244, 249, 257, 290, 328, 332], "ζ = 3/4*": [60, 66, 69, 76, 77, 83, 86, 90, 130, 132, 151, 159, 181, 187, 190, 205, 222, 240, 246, 249, 257, 289, 326, 335], "ζ = 1": [58, 64, 66, 70, 76, 80, 80, 84, 121, 128, 154, 164, 183, 186, 193, 207, 225, 240, 245, 255, 258, 287, 323, 338]}, "(0, 0, ζ)": {"ζ = 0": [0, 0, 0, 67, 72, 89, 94, 102, 104, 150, 157, 178, 183, 188, 188, 205, 214, 243, 244, 245, 262, 289, 320, 330], "ζ = 1/8*": [20, 25, 38, 69, 73, 87, 93, 101, 104, 150, 156, 175, 183, 186, 190, 205, 214, 243, 244, 245, 262, 289, 321, 331], "ζ = 1/4*": [37, 46, 69, 71, 76, 83, 91, 100, 104, 149, 152, 170, 182, 187, 192, 206, 211, 243, 244, 246, 260, 290, 322, 332], "ζ = 3/8*": [51, 62, 67, 76, 82, 88, 98, 104, 104, 141, 151, 163, 181, 188, 193, 206, 209, 243, 243, 247, 258, 292, 323, 334], "ζ = 1/2": [60, 62, 70, 76, 84, 84, 101, 102, 123, 128, 151, 160, 180, 188, 192, 206, 208, 242, 243, 248, 257, 292, 323, 334]}}, "density_of_states": {"bin_width_cm-1": 20, "percent_of_modes": [0, 1, 5, 14, 13, 2, 3, 9, 3, 13, 7, 4, 14, 0, 4, 0, 8, 0]}, "mean_frequency_cm-1": 170, "mean_frequency_by_element_cm-1": {"Cu": 119, "Ga": 175, "Se": 165, "S": 277}, "debye_temperature_of_the_mean_frequency_K": 327, "widest_gap_cm-1": 28, "branch_groups": [{"branches": 17, "range_cm-1": [0, 225], "kinetic_energy_percent": {"Se": 42, "Cu": 34, "Ga": 21}}, {"branches": 4, "range_cm-1": [236, 264], "kinetic_energy_percent": {"Ga": 51, "Se": 47}}, {"branches": 1, "range_cm-1": [287, 292], "kinetic_energy_percent": {"S": 81, "Cu": 12}}, {"branches": 2, "range_cm-1": [320, 349], "kinetic_energy_percent": {"S": 78, "Ga": 20}}], "zero_point_energy_meV_per_atom": 31.7, "vibrational_free_energy_meV_per_atom": {"50 K": 31, "100 K": 27, "200 K": 7, "298 K": -24, "600 K": -160, "1000 K": -401}, "vibrational_entropy_J_per_K_mol_atoms": {"50 K": 4.2, "100 K": 12.2, "200 K": 25.4, "298 K": 34.4, "600 K": 51.2, "1000 K": 63.8}, "isochoric_heat_capacity_J_per_K_mol_atoms": {"50 K": 7.7, "100 K": 15.6, "200 K": 21.6, "298 K": 23.3, "600 K": 24.5, "1000 K": 24.8}, "isochoric_specific_heat_at_298_K_J_per_g_K": 0.348, "mean_on_site_force_constant_N_per_m": {"Cu": 65, "Ga": 155, "Se": 149, "S": 158}, "rms_displacement_along_one_axis_at_298_K_Å": {"Cu": 0.123, "Ga": 0.095, "Se": 0.092, "S": 0.092}, "rms_displacement_along_one_axis_at_0_K_Å": {"Cu": 0.053, "Ga": 0.043, "Se": 0.041, "S": 0.049}, "rms_displacement_by_axis_at_298_K_Å": {"Cu": {"a": 0.124, "b": 0.122, "c": 0.125}, "Ga": {"a": 0.094, "b": 0.097, "c": 0.096}, "Se": {"a": 0.094, "b": 0.092, "c": 0.091}, "S": {"a": 0.089, "b": 0.092, "c": 0.093}}}, "structure": {"cell": {"a": 12.236, "b": 5.542, "c": 5.526, "beta": 116.53}, "sites": [["Cu", "4c", 0.1177, 0, 0.8518], ["Ga", "4c", 0.1232, 0.4804, 0.3787], ["Se", "2a", 0, 0.7396, 0], ["Se", "4c", 0.2502, 0.735, 0.7568], ["S", "2b", 0, 0.2409, 0.5]], "relaxed_in": "r²SCAN", "starting_structure": "a calculated one from the Open Quantum Materials Database"}, "ground_state": {"method": "r²SCAN", "program": "dft", "energy_above_hull_meV_per_atom": 4, "magnetic_order": "none"}, "notes_on_the_results": {"notes": ["For the interpolation, each force constant, apart from the dipoles' part, which is summed by Ewald's method, is shared among its pair's periodic images, with weights that fall as the seventh power of their distance, and the shares are then adjusted to meet Born and Huang's conditions of rotational invariance and zero stress. That leaves the modes at the superlattice's own wavevectors as they were calculated.", "The zone's boundary is listed only where a wave doubles the cell. The softest mode there has 45% of its kinetic energy on Cu, 42% on Se and 12% on Ga. Cu moves furthest.", "The dispersion's lines are in the reciprocal axes of the conventional cell, and run from Γ up to the wave that doubles the primitive cell. A point with * is interpolated, which is least sure for the lowest branches, and can make a real mode imaginary, or an imaginary one real. At ζ = 0 the longitudinal modes have their shift for that direction."]}, "run_times": {"this_property": ["r²SCAN single point, 114 runs: from 17 s (8 atoms, 384 k-points) to 1.9 min (16 atoms, 192 k-points) on 16 vCPUs, summing to 81 min.", "r²SCAN DFPT permittivity and Born charges with their ground state (8 atoms, 245 k-points, further k-points of its own for the field's response): 87 s on 16 vCPUs (AMD EPYC).", "phonopy, phonon spectrum and thermal properties from given force constants (8 atoms): 4 s on 4 vCPUs (AMD EPYC).", "phonopy, phonon spectrum and thermal properties from given force constants (8 atoms): 20 s on 1 vCPU (Intel Xeon).", "phonopy, phonon density of states from given force constants (8 atoms): 9 s on 1 vCPU (Intel Xeon).", "phonopy, phonon dispersion from given force constants (8 atoms): 1 s on 1 vCPU (Intel Xeon).", "Together these used 22 vCPU-hours."]}}